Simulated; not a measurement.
{"material": "amorphous Y₂O₃ on monolayer MoS₂", "family": "amorphous insulators on monolayer channels", "design": {"channel": "MoS2", "host": "Y", "guest": null, "share": 0.3, "nitrogen": 0}, "what": "one periodic stack of amorphous Y₂O₃ and monolayer MoS₂, with two interfaces", "formula": "Mo12Y44H8O70S24", "method": "A stack is periodic, with one perfect trigonal prismatic sheet of 12 formula units between the two faces of a film of the insulator. The film was melted and quenched alone by the learned potential PET-MAD, with every mass set to 25 u, and four hydrogens on each face, which extra anions balance (two H₂O in an oxide). Restraints kept it within 21 Å, the anions apart, and each hydrogen on an anion near its face. That potential, with D3's dispersion, laid the sheet on the film and set the stack's height. Then r²SCAN+rVV10 relaxed its atoms for up to about eight steps at Γ, and r²SCAN at one other k-point lined up the sheet and the film's middle by the potentials at their atoms. The insulator's edges are medians over 6 cells of the glass alone, which PET-MAD quenched and r²SCAN relaxed. They are from PBE0 with 1/ε∞ of exact exchange, in one snapshot of PET-MAD's zero-point and 300 K vibrations. The sheet is cut from the 2H crystal, as r²SCAN+rVV10 relaxes that. Its edges are the free sheet's in HSE06, each moved as spin–orbit coupling moves r²SCAN's. The code is our DFT code, but for the crystal, the spin–orbit shifts and the glass's ε∞, which are VASP's.", "check_against_measurements": {"summary": "This method failed its check, against 20 barriers for holes by photoemission on MoS₂ and WS₂ of one or more layers. A change of insulator was 1.31 eV off (root mean square), where 0.5 was allowed and predicting no change gives 1.28. The values were 1.0 eV off, and the worst, one each of TiO₂ and ZnO, 2.5 eV. Three changes of channel on silica were 0.95 eV off, against 0.57. Six conduction edges by internal photoemission were from 0.4 eV too low to 1.4 eV too high. These figures are from before hydrogen was tethered to the anions in the melt. The channel's gap, which the barrier for electrons subtracts, is unchecked, as are the density, the permittivity and the bonds.", "properties": {}}, "caveats": ["The barriers rest on the dipoles of the film's faces, which the potential and the assumed amount of hydrogen set, and the standard errors leave that out. The potential feels no long-range field, and nothing keeps a film unpolarised. So a stack's barriers are for the film's middle, between faces whose own can differ by 2 eV. An insulator that is grown on a sheet may meet it quite differently, and its screening of the sheet's gap isn't included.", "A stack has a gap if r²SCAN gives it over 0.3 eV at its one k-point. The others are averaged in, and the mean is unsound if they are the majority.", "By our own rule, a cell is partly crystallised if its cations' strongest Bragg peak is over half a perfect crystal's. Glassy ones have 0.15 to 0.4 of it, and some lie between.", "The hybrid's gaps of these glasses can miss those of real films by about 2 eV either way. Silica's is 9.9 eV against a measured 8.9 (Afanas'ev and Stesmans, 2000).", "The quick quench leaves defects in some films, such as molecules of water, or silicon with under four anions."], "caution": "Some of these results are doubtful; see the notes after them.", "this_stack": {"electron_barrier_ev": 3.21, "hole_barrier_ev": 0.165, "r2scan_gap_at_one_k_point_ev": 1.091}, "mean_of_all_stacks": {"electron_barrier_ev": 3.442, "hole_barrier_ev": -0.067, "percent_with_a_gap": 93.75}, "partly_crystallised": false, "strongest_bragg_peak_of_the_cations": 0.45, "closest_pair_across_without_hydrogen": {"atoms": "S–O", "angstrom": 2.55}, "hydrogens_on_no_anion": 0, "oxygens_with_two_or_more_hydrogens": 0, "quench_ps": 13.8, "structure_from_learned_potential": {"lattice_angstrom": [[11.0, 0.0, 0.0], [-5.5, 9.526, 0.0], [0.0, 0.0, 25.385]], "sites_fractional": [["Mo", 0.1425, 0.6863, 0.0605], ["S", 0.8125, 0.3569, 0.9979], ["S", 0.8123, 0.3548, 0.1202], ["Mo", 0.3117, 0.0232, 0.0611], ["S", 0.9781, 0.6887, 0.9987], ["S", 0.9771, 0.6876, 0.1214], ["Mo", 0.1441, 0.1881, 0.0597], ["S", 0.8112, 0.8538, 0.9989], ["S", 0.8123, 0.8563, 0.1215], ["Mo", 0.3105, 0.5225, 0.0596], ["S", 0.9784, 0.1874, 0.9983], ["S", 0.978, 0.1894, 0.1207], ["Mo", 0.479, 0.8548, 0.0605], ["S", 0.1454, 0.5228, 0.9979], ["S", 0.1425, 0.5196, 0.1207], ["Mo", 0.4792, 0.3562, 0.0602], ["S", 0.1451, 0.0209, 0.9991], ["S", 0.1427, 0.0208, 0.121], ["Mo", 0.6459, 0.6885, 0.0609], ["S", 0.312, 0.3555, 0.9986], ["S", 0.3103, 0.3572, 0.1202], ["Mo", 0.812, 0.021, 0.0597], ["S", 0.4802, 0.6884, 0.9996], ["S", 0.4768, 0.6882, 0.1216], ["Mo", 0.6465, 0.1887, 0.0587], ["S", 0.3099, 0.8565, 0.0015], ["S", 0.3113, 0.8545, 0.122], ["Mo", 0.8118, 0.5221, 0.0598], ["S", 0.4768, 0.1882, 0.9989], ["S", 0.4828, 0.1902, 0.1203], ["Mo", 0.9771, 0.8538, 0.0601], ["S", 0.6453, 0.5229, 0.9991], ["S", 0.6456, 0.5211, 0.1217], ["Mo", 0.9783, 0.3551, 0.0589], ["S", 0.6446, 0.0199, 0.998], ["S", 0.6464, 0.0235, 0.121], ["Y", 0.3522, 0.8593, 0.6388], ["O", 0.1582, 0.7822, 0.8182], ["Y", 0.6944, 0.8685, 0.6524], ["Y", 0.693, 0.1764, 0.4157], ["O", 0.7131, 0.5496, 0.5243], ["O", 0.9661, 0.0628, 0.5099], ["Y", 0.0973, 0.281, 0.4696], ["O", 0.4704, 0.6553, 0.4279], ["O", 0.3151, 0.6105, 0.6256], ["O", 0.0185, 0.868, 0.561], ["Y", 0.009, 0.4522, 0.3033], ["O", 0.5581, 0.2145, 0.2535], ["Y", 0.6266, 0.2967, 0.7973], ["Y", 0.9634, 0.924, 0.4407], ["O", 0.4966, 0.09, 0.6307], ["Y", 0.3026, 0.0808, 0.2887], ["O", 0.0065, 0.7524, 0.4451], ["O", 0.4848, 0.596, 0.533], ["Y", 0.4844, 0.1171, 0.5386], ["O", 0.7237, 0.256, 0.5626], ["Y", 0.3652, 0.4451, 0.5904], ["O", 0.5066, 0.8543, 0.6908], ["O", 0.8315, 0.5056, 0.3006], ["Y", 0.9878, 0.1133, 0.3325], ["O", 0.175, 0.5203, 0.2418], ["Y", 0.0699, 0.5708, 0.4351], ["O", 0.8357, 0.8085, 0.8225], ["O", 0.8324, 0.2003, 0.327], ["O", 0.6826, 0.521, 0.7832], ["O", 0.9364, 0.6844, 0.7195], ["O", 0.0278, 0.554, 0.5232], ["Y", 0.562, 0.5336, 0.4628], ["Y", 0.7827, 0.7605, 0.5457], ["O", 0.3989, 0.6728, 0.3301], ["Y", 0.9864, 0.407, 0.7543], ["Y", 0.1474, 0.1001, 0.5588], ["O", 0.3711, 0.8809, 0.5532], ["Y", 0.7931, 0.4191, 0.5024], ["Y", 0.0034, 0.1834, 0.6712], ["O", 0.1328, 0.3415, 0.3181], ["O", 0.1527, 0.088, 0.8052], ["O", 0.1138, 0.1012, 0.2713], ["O", 0.1281, 0.7254, 0.6151], ["Y", 0.7879, 0.0943, 0.5373], ["O", 0.4923, 0.0502, 0.805], ["O", 0.11, 0.0729, 0.6447], ["Y", 0.6034, 0.3884, 0.315], ["O", 0.8692, 0.8732, 0.3603], ["O", 0.0516, 0.251, 0.7542], ["O", 0.6003, 0.6786, 0.7164], ["O", 0.2793, 0.7614, 0.4537], ["O", 0.5665, 0.2583, 0.467], ["O", 0.0948, 0.4509, 0.8451], ["O", 0.3187, 0.3784, 0.6846], ["O", 0.2554, 0.9871, 0.3675], ["Y", 0.6085, 0.6738, 0.8022], ["O", 0.7364, 0.7918, 0.4613], ["Y", 0.1572, 0.8047, 0.5188], ["O", 0.3922, 0.7875, 0.8987], ["O", 0.0983, 0.6459, 0.3518], ["O", 0.1915, 0.5915, 0.745], ["O", 0.6325, 0.8812, 0.264], ["O", 0.7628, 0.0579, 0.8317], ["O", 0.8091, 0.0982, 0.6278], ["O", 0.0907, 0.1359, 0.4082], ["O", 0.5495, 0.1972, 0.3576], ["O", 0.8292, 0.993, 0.7223], ["O", 0.3781, 0.9074, 0.2812], ["Y", 0.2758, 0.991, 0.7803], ["O", 0.5144, 0.8121, 0.8078], ["Y", 0.0345, 0.8372, 0.6525], ["O", 0.1508, 0.443, 0.4152], ["O", 0.6166, 0.3695, 0.6633], ["Y", 0.8823, 0.6516, 0.3659], ["Y", 0.0964, 0.5154, 0.5998], ["Y", 0.5735, 0.9969, 0.8748], ["O", 0.7984, 0.7454, 0.6347], ["Y", 0.9304, 0.6825, 0.8033], ["Y", 0.3719, 0.6035, 0.708], ["Y", 0.481, 0.7885, 0.4982], ["O", 0.4558, 0.5421, 0.2405], ["O", 0.969, 0.3775, 0.6644], ["Y", 0.6325, 0.0015, 0.7557], ["Y", 0.9305, 0.03, 0.8001], ["O", 0.3476, 0.3552, 0.4448], ["Y", 0.7217, 0.2482, 0.6482], ["O", 0.5791, 0.9568, 0.3736], ["O", 0.6633, 0.8693, 0.566], ["O", 0.3806, 0.5207, 0.7985], ["Y", 0.6137, 0.0662, 0.2959], ["O", 0.6033, 0.0253, 0.4866], ["Y", 0.3806, 0.707, 0.2502], ["Y", 0.3244, 0.8277, 0.3677], ["O", 0.2627, 0.0438, 0.4966], ["Y", 0.2726, 0.3056, 0.772], ["Y", 0.3251, 0.4648, 0.3717], ["Y", 0.2781, 0.6649, 0.8258], ["Y", 0.2444, 0.3357, 0.2492], ["Y", 0.3886, 0.1976, 0.6664], ["O", 0.8831, 0.2589, 0.4709], ["O", 0.6183, 0.2231, 0.8827], ["Y", 0.6303, 0.7793, 0.3702], ["O", 0.3703, 0.3061, 0.3213], ["O", 0.372, 0.2452, 0.5818], ["O", 0.7385, 0.2378, 0.7392], ["O", 0.8688, 0.456, 0.8211], ["Y", 0.3565, 0.1684, 0.4203], ["Y", 0.7156, 0.5731, 0.6954], ["O", 0.6378, 0.566, 0.3706], ["O", 0.2551, 0.9551, 0.6945], ["O", 0.1473, 0.33, 0.5641], ["O", 0.4178, 0.2283, 0.7562], ["O", 0.3439, 0.2156, 0.2115], ["O", 0.8382, 0.462, 0.416], ["H", 0.5273, 0.2215, 0.2186], ["H", 0.5151, 0.5466, 0.2118], ["H", 0.273, 0.1518, 0.1874], ["H", 0.6987, 0.8815, 0.2391], ["H", 0.9297, 0.4436, 0.8462], ["H", 0.6735, 0.2861, 0.9104], ["H", 0.3371, 0.7769, 0.9296], ["H", 0.0874, 0.389, 0.8731]]}, "structure_after_r2scan": {"lattice_angstrom": [[11.0, 0.0, 0.0], [-5.5, 9.526, 0.0], [0.0, 0.0, 25.385]], "sites_fractional": [["Mo", 0.1154, 0.7158, 0.0596], ["S", 0.7854, 0.3858, 0.9966], ["S", 0.782, 0.3819, 0.1197], ["Mo", 0.284, 0.0518, 0.0594], ["S", 0.95, 0.7167, 0.9975], ["S", 0.9485, 0.7158, 0.1209], ["Mo", 0.1157, 0.2164, 0.059], ["S", 0.7816, 0.8811, 0.9978], ["S", 0.7841, 0.8842, 0.1212], ["Mo", 0.2816, 0.5497, 0.06], ["S", 0.9498, 0.2164, 0.9973], ["S", 0.9493, 0.2169, 0.1206], ["Mo", 0.4492, 0.8825, 0.0595], ["S", 0.1176, 0.5512, 0.9974], ["S", 0.1143, 0.5493, 0.1213], ["Mo", 0.4498, 0.3827, 0.0593], ["S", 0.1164, 0.05, 0.9975], ["S", 0.1152, 0.0492, 0.1201], ["Mo", 0.616, 0.7161, 0.0606], ["S", 0.2827, 0.384, 0.998], ["S", 0.2817, 0.3818, 0.1209], ["Mo", 0.7833, 0.0493, 0.0589], ["S", 0.45, 0.7149, 0.9991], ["S", 0.4481, 0.7171, 0.1218], ["Mo", 0.617, 0.2169, 0.0566], ["S", 0.2819, 0.884, 0.9993], ["S", 0.2829, 0.8837, 0.1214], ["Mo", 0.783, 0.55, 0.0588], ["S", 0.4483, 0.2172, 0.9965], ["S", 0.4548, 0.2174, 0.1193], ["Mo", 0.9493, 0.8827, 0.059], ["S", 0.6157, 0.5508, 0.998], ["S", 0.6169, 0.5484, 0.1211], ["Mo", 0.9505, 0.384, 0.0586], ["S", 0.6156, 0.0464, 0.9967], ["S", 0.617, 0.052, 0.1198], ["Y", 0.3599, 0.8479, 0.6395], ["O", 0.1633, 0.7734, 0.8178], ["Y", 0.7015, 0.8578, 0.6536], ["Y", 0.6947, 0.1567, 0.4167], ["O", 0.7308, 0.5393, 0.5224], ["O", 0.9747, 0.0543, 0.5112], ["Y", 0.1038, 0.272, 0.4712], ["O", 0.4796, 0.6442, 0.4308], ["O", 0.3245, 0.5993, 0.6251], ["O", 0.0232, 0.8548, 0.5612], ["Y", 0.0168, 0.4404, 0.3028], ["O", 0.5656, 0.2116, 0.2548], ["Y", 0.6348, 0.2866, 0.7954], ["Y", 0.9755, 0.9161, 0.4432], ["O", 0.5056, 0.0787, 0.6307], ["Y", 0.3251, 0.0834, 0.2911], ["O", 0.0175, 0.7433, 0.4442], ["O", 0.5064, 0.5863, 0.536], ["Y", 0.4918, 0.1056, 0.5399], ["O", 0.7318, 0.2439, 0.5621], ["Y", 0.3752, 0.433, 0.5915], ["O", 0.5125, 0.8419, 0.6928], ["O", 0.8456, 0.503, 0.2991], ["Y", 0.0028, 0.1087, 0.3338], ["O", 0.1826, 0.5093, 0.2407], ["Y", 0.0812, 0.564, 0.4336], ["O", 0.8427, 0.8002, 0.8228], ["O", 0.8467, 0.1941, 0.3217], ["O", 0.689, 0.5117, 0.7843], ["O", 0.9419, 0.6721, 0.7203], ["O", 0.0382, 0.5397, 0.5218], ["Y", 0.5745, 0.5216, 0.4635], ["Y", 0.7848, 0.7444, 0.5472], ["O", 0.4185, 0.6684, 0.3302], ["Y", 0.9958, 0.4009, 0.7531], ["Y", 0.1528, 0.088, 0.5606], ["O", 0.3773, 0.8698, 0.5539], ["Y", 0.8042, 0.4041, 0.5004], ["Y", 0.0069, 0.1693, 0.6732], ["O", 0.1468, 0.3367, 0.3201], ["O", 0.1593, 0.0781, 0.8045], ["O", 0.1314, 0.0983, 0.2742], ["O", 0.1351, 0.7122, 0.6146], ["Y", 0.7935, 0.0798, 0.5379], ["O", 0.4996, 0.0407, 0.8039], ["O", 0.113, 0.0594, 0.6458], ["Y", 0.6262, 0.3803, 0.3232], ["O", 0.8831, 0.8687, 0.362], ["O", 0.0612, 0.2448, 0.7555], ["O", 0.6079, 0.6705, 0.7184], ["O", 0.2895, 0.7531, 0.4535], ["O", 0.5735, 0.2441, 0.467], ["O", 0.104, 0.4504, 0.8487], ["O", 0.3307, 0.369, 0.6847], ["O", 0.2646, 0.98, 0.3676], ["Y", 0.6153, 0.6628, 0.804], ["O", 0.7472, 0.7856, 0.4624], ["Y", 0.1631, 0.7911, 0.5198], ["O", 0.3757, 0.8011, 0.8995], ["O", 0.1138, 0.6396, 0.3507], ["O", 0.2018, 0.5861, 0.7453], ["O", 0.6253, 0.8841, 0.2463], ["O", 0.7704, 0.0526, 0.8328], ["O", 0.8156, 0.0864, 0.6283], ["O", 0.1061, 0.1282, 0.4103], ["O", 0.5516, 0.1759, 0.3574], ["O", 0.8364, 0.9838, 0.724], ["O", 0.3883, 0.9029, 0.2824], ["Y", 0.2817, 0.9809, 0.7801], ["O", 0.5244, 0.804, 0.8141], ["Y", 0.0409, 0.8234, 0.6527], ["O", 0.1627, 0.4351, 0.4174], ["O", 0.6247, 0.3572, 0.6658], ["Y", 0.9029, 0.6533, 0.3644], ["Y", 0.1053, 0.5025, 0.5992], ["Y", 0.5779, 0.9912, 0.8744], ["O", 0.8035, 0.7329, 0.6358], ["Y", 0.9364, 0.6725, 0.8045], ["Y", 0.38, 0.593, 0.7081], ["Y", 0.4867, 0.7749, 0.5014], ["O", 0.4547, 0.5452, 0.2263], ["O", 0.9784, 0.3664, 0.6645], ["Y", 0.6409, 0.9905, 0.7569], ["Y", 0.9383, 0.0223, 0.8019], ["O", 0.3617, 0.3471, 0.4446], ["Y", 0.73, 0.2373, 0.648], ["O", 0.5973, 0.9492, 0.3714], ["O", 0.6679, 0.8573, 0.5676], ["O", 0.3863, 0.5126, 0.7986], ["Y", 0.6255, 0.0588, 0.2939], ["O", 0.6077, 0.0089, 0.4868], ["Y", 0.3864, 0.7039, 0.2514], ["Y", 0.3374, 0.8233, 0.3683], ["O", 0.2665, 0.0307, 0.4981], ["Y", 0.2822, 0.2971, 0.7719], ["Y", 0.338, 0.4605, 0.3733], ["Y", 0.2861, 0.6596, 0.8261], ["Y", 0.2622, 0.3368, 0.2513], ["Y", 0.3972, 0.1855, 0.6671], ["O", 0.8863, 0.2415, 0.4701], ["O", 0.6217, 0.2174, 0.8819], ["Y", 0.6464, 0.7724, 0.3766], ["O", 0.3971, 0.3184, 0.3169], ["O", 0.3789, 0.2316, 0.5826], ["O", 0.7473, 0.2249, 0.7386], ["O", 0.8765, 0.4449, 0.8201], ["Y", 0.3576, 0.1531, 0.4243], ["Y", 0.7207, 0.5624, 0.6969], ["O", 0.6569, 0.5631, 0.3731], ["O", 0.2622, 0.944, 0.694], ["O", 0.1585, 0.3218, 0.5636], ["O", 0.424, 0.2162, 0.7564], ["O", 0.3361, 0.2001, 0.2074], ["O", 0.8472, 0.4501, 0.4123], ["H", 0.5407, 0.2232, 0.2195], ["H", 0.551, 0.5671, 0.2248], ["H", 0.2439, 0.1233, 0.1987], ["H", 0.6996, 0.8804, 0.2278], ["H", 0.9391, 0.4338, 0.845], ["H", 0.6891, 0.2859, 0.9058], ["H", 0.3047, 0.8095, 0.9186], ["H", 0.1017, 0.3806, 0.872]]}, "definitions": "The barrier for holes is the channel's valence edge less the insulator's, and that for electrons is the insulator's conduction edge less the channel's. By our own rule, the glass's valence edge passes over one filled level for every 20 anions, which in oxides usually puts it 0.2 to 0.7 eV under the highest, and with nitrogen can put it further. Its conduction edge passes over up to as many empty levels that are spread over fewer than ten atoms.", "notes_on_the_results": {"caveats": ["Half or more of this design's stacks partly crystallised, so its mean barriers aren't those of a wholly amorphous insulator."]}, "run_times": ["r²SCAN and HSE06 on the channel in our DFT code, 2 runs (3 to 12 atoms): 8 to 30 s each on 16 vCPUs (AMD EPYC, Intel Xeon).", "melt, quench and vibrations of the glass with PET-MAD, 6 runs (100 atoms): 794 to 1,457 s each on 4 vCPUs (AMD EPYC, Intel Xeon).", "r²SCAN relaxation of the glass in our DFT code, 6 runs (100 atoms): 71 to 793 s each on 16 vCPUs (AMD EPYC, Intel Xeon).", "levels of the glass in our DFT code, once with HSE06 and twice with dielectric-dependent PBE0, 6 runs (100 atoms): 268 to 374 s each on 16 vCPUs (AMD EPYC, Intel Xeon).", "melt and quench of the film with PET-MAD, 16 runs (122 atoms): 1,244 to 1,571 s each on 4 vCPUs (AMD EPYC).", "relaxation of the sheet on the film with PET-MAD and D3, 16 runs (158 atoms): 456 to 550 s each on 4 vCPUs (AMD EPYC).", "r²SCAN+rVV10 relaxation of the stack in our DFT code, 16 runs (158 atoms): 63 to 151 s each on 16 vCPUs (AMD EPYC)."]}